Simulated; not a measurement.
{"material": "amorphous Si₆₃Zn₁₉Ti₁₈ oxide", "nominal_atomic_percent": {"O": 64.41, "Si": 22.42, "Ti": 6.41, "Zn": 6.76}, "how_its_cells_were_made": "The learned potential PET-MAD-S 1.6 cooled 6 melts of about 100 atoms (starting temperature 3800 to 4200 K) at 84 to 91 K/ps, with its pressure corrected to DFT's, to 45% of their starting temperature, and then to 300 K in a few ps. VASP, in r²SCAN+rVV10 without spin, then relaxed each glass's atoms and volume at 0 K. Springs kept the hot anions from pairing. So fast a quench leaves more disorder than a real glass has, and the composition may really crystallise or unmix.", "cell": "Number 1 of 6. One cell's values scatter about the glass's.", "atoms_in_the_cell": {"O": 63, "Si": 22, "Ti": 6, "Zn": 7}, "structure": {"method": "A learned potential's quench, last relaxed in r²SCAN+rVV10 by our DFT code.", "cubic_cell_side_angstrom": 11.079, "positions_angstrom": {"O": [[7.01, 10.64, 7.14], [5.3, 3.13, 4.53], [9.31, 9.86, 8.09], [9.8, 10.02, 4.3], [10.1, 5.15, 7.7], [9.98, 3.33, 2.79], [2.07, 5.43, 0.92], [9.34, 5.7, 3.71], [7.03, 1.13, 4.52], [3.27, 9.1, 9.37], [8.75, 2.03, 0.05], [10.81, 5.59, 10.22], [4.07, 9.0, 4.06], [5.14, 8.71, 6.59], [8.23, 5.23, 9.67], [4.98, 9.96, 0.16], [3.49, 1.42, 0.18], [4.45, 0.29, 9.06], [6.17, 1.4, 10.73], [7.67, 8.1, 7.12], [9.26, 0.73, 6.23], [3.21, 10.54, 5.87], [10.64, 0.3, 10.42], [8.81, 7.99, 2.61], [6.99, 1.84, 2.05], [1.83, 3.78, 9.55], [2.53, 10.55, 2.63], [6.87, 6.15, 2.86], [4.32, 5.97, 2.14], [0.66, 8.86, 9.81], [9.69, 0.49, 2.12], [5.96, 9.12, 8.99], [5.08, 0.24, 2.99], [1.43, 8.54, 4.81], [0.38, 10.47, 6.26], [2.53, 7.92, 1.76], [1.78, 8.54, 7.34], [0.84, 3.3, 7.13], [7.81, 3.63, 4.28], [2.93, 4.16, 5.02], [5.67, 8.24, 1.86], [1.99, 5.99, 3.47], [2.16, 6.73, 9.26], [6.3, 6.28, 0.28], [8.55, 1.09, 8.76], [3.13, 1.74, 3.99], [3.88, 2.19, 6.52], [1.12, 1.79, 1.39], [0.96, 5.64, 5.92], [1.73, 1.29, 8.71], [10.62, 2.62, 9.34], [10.35, 8.06, 6.49], [6.94, 3.84, 0.41], [4.58, 2.92, 9.27], [8.66, 9.48, 0.21], [6.92, 2.74, 6.64], [3.35, 6.71, 5.66], [10.14, 3.87, 5.39], [0.09, 1.21, 4.34], [8.72, 5.77, 1.11], [10.95, 9.35, 1.57], [9.48, 7.39, 8.89], [7.41, 10.35, 2.55]], "Si": [[9.62, 1.49, 9.91], [10.41, 0.13, 5.26], [11.04, 4.53, 6.53], [2.32, 5.65, 5.03], [4.67, 9.84, 9.68], [2.74, 6.34, 2.09], [8.45, 6.43, 2.59], [8.5, 0.09, 7.51], [9.65, 5.79, 9.11], [6.79, 2.67, 5.05], [0.65, 8.87, 6.17], [9.31, 4.11, 4.04], [7.22, 2.27, 0.53], [7.57, 5.28, 0.08], [5.75, 6.65, 1.8], [3.8, 2.82, 5.03], [9.2, 8.32, 7.61], [6.65, 0.61, 3.04], [4.66, 1.59, 10.14], [6.43, 9.13, 7.42], [1.0, 2.75, 8.62], [1.92, 8.3, 8.98]], "Ti": [[1.51, 5.39, 10.3], [10.4, 9.58, 10.93], [3.62, 10.87, 4.06], [3.56, 8.54, 5.68], [10.81, 1.74, 2.6], [9.24, 9.79, 2.58]], "Zn": [[4.0, 9.23, 1.74], [2.94, 1.5, 2.04], [1.29, 8.95, 2.89], [1.56, 1.15, 10.7], [3.03, 0.68, 7.37], [5.44, 2.81, 7.67], [6.81, 9.39, 0.79]]}}, "density": {"method": "The volume that VASP's r²SCAN+rVV10 gave after the learned potential's quench.", "known_error": "It was 4% from the measured density (root mean square) in 45 oxide glasses and dense films.", "g_per_cm3": 2.89}, "thermal_conductivity": {"method": "Calculated by the harmonic theory of Allen and Feldman, in r²SCAN+rVV10 without spin, by our plane-wave PAW DFT code. That relaxed the cell's atoms again at its volume, to 0.003 eV/Å, and found its force constants by perturbation theory, at 500 eV and Γ. They were interpolated to 4×4×4 wavevectors, with the long-ranged forces of the Born charges. A mode's diffusivity sums its couplings to the others by the heat flux, and we gave that sum's delta function a Gaussian's standard deviation of 1.4 meV, which is four spacings of the lower half of the modes. The modes have Bose–Einstein statistics, and the structure is frozen at every temperature. Anharmonicity, the long free paths of sound waves, any electrons' heat and a film's interfaces are left out.", "known_error": "It usually reads low, and it failed its check on films. For about 55 bulk oxide glasses at room temperature, it gave a median 0.8 of the measured value, and 0.65 to 1.1 for eight in ten. About a quarter of those were measured as diffusivities, which we multiplied by our own heat capacities. For 19 oxide and nitride films the median was 0.8 too, but that range was 0.5 to 1.6, and it predicted the changes between one laboratory's films no better than assuming none. In–Zn and In–Ga–Zn oxides read 0.45 to 0.75, and no oxide of Hf or Zr could be checked. Other temperatures are nearly unchecked, and the cold values can be much lower still, as Si₃N₄'s was at 100 K.", "at_300_k_w_per_m_k": 0.858, "along_x_y_and_z_at_300_k_w_per_m_k": [0.899, 0.816, 0.861], "by_temperature_w_per_m_k": {"100 K": 0.46, "150 K": 0.62, "200 K": 0.727, "250 K": 0.803, "300 K": 0.858, "400 K": 0.935, "500 K": 0.982, "600 K": 1.01}}, "dielectric_response": {"method": "Perturbation theory in r²SCAN+rVV10 by our DFT code, on a shifted 2×2×2 mesh, with the ions' part from the harmonic modes at Γ. One soft mode can dominate that part in a cell.", "known_error": "These weren't themselves checked against measurements. In 356 oxide cells both constants were a median 2% above those of a method in VASP, whose static constant erred by about 25% against measured oxides. That one was 1.6 to 1.8 times too high for five of nine films with much La or Zr, and only 0.4 to 0.6 of the four highest measured constants, those of Nb₂O₅, SrTa₂O₆, LaLuO₃ and a bismuth borate.", "electronic_dielectric_constant": 2.71, "static_dielectric_constant": 6.0, "mean_born_charges_e": {"O": -1.79, "Si": 3.41, "Ti": 3.92, "Zn": 2.06}}, "run_times": ["r²SCAN+rVV10 relaxation, perturbation theory with a field and Allen–Feldman sums in our DFT code (98 atoms): 453 s on 16 vCPUs (AMD EPYC)."]}